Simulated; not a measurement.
{"formula": "K3Nb2AsSe11", "space_group": "Cc", "property": "the band gap in LAK, TASK, mTASK or HLE17, semilocal stand-ins for a hybrid", "method": {"name": "a meta-GGA made for gaps, starting from the crystal as relaxed in r²SCAN+rVV10", "program": "VASP 6.6.1", "settings": {"functional": "HLE17"}, "run_in": "HLE17", "in_general": "Each meta-GGA is self-consistent on the ground state's structure and magnetic order, without spin–orbit coupling. Against measured gaps, our mean signed errors for s–p semiconductors and for insulators over 4.5 eV were: TASK +0.1 and −0.5 eV, mTASK +0.4 and +0.5, LAK −0.2 and −2.4, HLE17 −0.3 and −1.7, and r²SCAN −0.6 and −2.5. All were low for oxides with empty d shells, and TASK averaged −0.7 in oxides and fluorides. VASP gives the levels, and our own scripts find the band edges. Any check in GPAW calls Libxc through a wrapper of our own for LAK and HLE17, and makes some of its PAW files afresh.", "caveats": ["HLE17's authors scaled its exchange and correlation empirically, partly to match semiconductors' measured band gaps, and this crystal may have been among those used."]}, "values": {"band_gap_in_HLE17_in_eV": 1.44, "excess_of_the_least_direct_gap_over_the_band_gap_in_HLE17_in_eV": 0.03}, "structure": {"cell": {"a": 14.928, "b": 12.868, "c": 9.944, "beta": 100.68}, "sites": [["K", "4a", 0, 0.0687, 0], ["K", "4a", 0.1174, 0.4192, 0.7527], ["K", "4a", 0.2453, 0.0758, 0.6643], ["Nb", "4a", 0.1996, 0.2265, 0.2715], ["Nb", "4a", 0.3851, 0.2927, 0.0865], ["As", "4a", 0.4619, 0.1501, 0.8164], ["Se", "4a", 0.0391, 0.1704, 0.6717], ["Se", "4a", 0.0881, 0.3115, 0.0707], ["Se", "4a", 0.1184, 0.3494, 0.4265], ["Se", "4a", 0.127, 0.0751, 0.3305], ["Se", "4a", 0.2031, 0.2017, 0.0107], ["Se", "4a", 0.2995, 0.4658, 0.0251], ["Se", "4a", 0.3088, 0.4064, 0.2503], ["Se", "4a", 0.3334, 0.2465, 0.4824], ["Se", "4a", 0.3695, 0.1548, 0.293], ["Se", "4a", 0.393, 0.3168, 0.8251], ["Se", "4a", 0.3957, 0.0916, 0.0096]], "relaxed_in": "r²SCAN+rVV10", "starting_structure": "a measured one from the Crystallography Open Database"}, "notes_on_the_results": {"notes": ["Band gap in HLE17, by VASP, on the structure that r²SCAN+rVV10 gave: 1.44 eV, indirect, from a point near k = (0.38, 0, 0.3) to a point near k = (0.8, 0, −0.58). At their nearest, the two edges' k-points lie 0.21 Å⁻¹ apart. The least direct gap is 1.47 eV, at a point near k = (0.47, 0, 0.36). Here k is in the reciprocal axes of the conventional cell.", "Band gap in r²SCAN+rVV10 itself, by our DFT code in the ground state: 1.42 eV, indirect, from a point near k = (0, 0.6, 0) to a point near k = (0.85, 0, −0.54)."]}, "run_times": {"this_calculation": ["VASP, HLE17 ground state and band-edge search (34 atoms, 12 k-points): 95 min on 16 vCPUs (AMD EPYC)."]}}